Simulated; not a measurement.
{"formula": "C17H13BrN4O2", "space_group": "P-1", "property": "effective masses", "method": {"name": "r²SCAN+rVV10 without spin–orbit coupling or phonons, as the bare bands' conductivity masses, averaged over each edge's carriers at 300 K", "program": "The DFT code and BoltzTraP2 26.3.1"}, "notes": ["A carrier's mass is the harmonic mean over directions.", "The distance to the next band is the least at one k-point, among the states within 0.1 eV of the edge.", "A density-of-states mass gives the effective density of states at 300 K, and can lie under the conductivity mass where a band isn't parabolic.", "Values are capped at 50 mₑ. A heavier mass is only rough, and the interpolation's noise can make it far too light.", "Coordinates of k are in the reciprocal axes of the conventional cell.", "The remaining notes are on the crystal's structure and ground state.", "In a crystal of molecules, the gap in r²SCAN+rVV10 was typically 35 to 45% narrower than by G₀W₀ in our tests."], "structure": {"cell": {"a": 8.282, "b": 8.468, "c": 11.973, "alpha": 93.16, "beta": 107.04, "gamma": 113.3}, "sites": [["C", "2i", 0.0409, 0.3522, 0.4409], ["C", "2i", 0.0419, 0.2597, 0.5328], ["C", "2i", 0.0622, 1.0011, 0.8112], ["C", "2i", 0.0553, 0.23, 0.0767], ["C", "2i", 0.0866, 0.1475, 0.1794], ["C", "2i", 0.1152, 0.9759, 0.3687], ["C", "2i", 0.1208, 0.8818, 0.4684], ["C", "2i", 0.1249, 0.7, 0.6546], ["C", "2i", 0.1612, 0.7658, 0.1087], ["C", "2i", 0.2697, 1.0021, 1.002], ["C", "2i", 0.2589, 0.2079, 0.2726], ["C", "2i", 0.2729, 0.121, 0.3667], ["C", "2i", 0.2848, 0.9315, 0.5663], ["C", "2i", 0.2876, 0.8422, 0.66], ["C", "2i", 0.3849, 0.2297, 0.8914], ["C", "2i", 0.4144, 0.5275, 0.3136], ["C", "2i", 0.4299, 0.3693, 0.2769], ["H", "2i", 0.0581, 0.7481, 0.1517], ["H", "2i", 0.1658, 0.4638, 0.4428], ["H", "2i", 0.1695, 0.296, 0.6077], ["H", "2i", 0.1514, 0.6375, 0.0779], ["H", "2i", 0.3005, 0.8482, 0.1706], ["H", "2i", 0.3467, 0.3388, 0.8946], ["H", "2i", 0.4059, 0.208, 0.8074], ["H", "2i", 0.4048, 0.1692, 0.4395], ["H", "2i", 0.4126, 0.0429, 0.5727], ["H", "2i", 0.4133, 0.8839, 0.7371], ["H", "2i", 0.4498, 0.3712, 0.1908], ["H", "2i", 0.5105, 0.2567, 0.966], ["H", "2i", 0.4462, 0.6304, 0.6573], ["O", "2i", 0.1739, 0.3611, 0.0605], ["O", "2i", 0.42, 0.0709, 0.0832], ["N", "2i", 0.0491, 0.0833, 0.7201], ["N", "2i", 0.1239, 0.8509, 0.0075], ["N", "2i", 0.2346, 0.071, 0.9007], ["N", "2i", 0.4018, 0.6508, 0.3478], ["Br", "2i", 0.1298, 0.5716, 0.7797]], "relaxed_in": "r²SCAN+rVV10", "starting_structure": "a measured one from the Crystallography Open Database"}, "values": {"electron_mass_mₑ": 4.8, "electron_masses_by_direction_mₑ": {"at 19° from c": 2.4, "at 18° from [1−10]": 7.2, "at 16° from the normal to the bc plane": 14}, "electron_density_of_states_mass_mₑ": 4.1, "effective_density_of_conduction_states_at_300_K_per_cm3": 2.1e+20, "conduction_bottom_at": "zone-boundary point k = (0.5, 0, 0)", "distance_to_the_next_conduction_band_eV": 0.05, "hole_mass_mₑ": 9.0, "hole_masses_by_direction_mₑ": {"at 10° from b": 4.9, "at 13° from c": 8.0, "normal to the bc plane": "over 50"}, "hole_density_of_states_mass_mₑ": 8.5, "effective_density_of_valence_states_at_300_K_per_cm3": 6.2e+20, "valence_top_at": "near k = (0.21, −0.07, 0.05)", "distance_to_the_next_valence_band_eV": 0.1}, "ground_state": {"method": "r²SCAN+rVV10", "program": "dft", "energy_above_hull_meV_per_atom": 242, "magnetic_order": "none"}, "notes_on_the_results": {"notes": ["The valence band comes within 0.02 eV of its top at the zone-boundary point k = (0.5, 0, 0) too.", "Holes, whose edge lies at a point near k = (0.21, −0.07, 0.05): 4.94 mₑ at 10° from b, 8.04 at 13° from c and 140 normal to the bc plane, with a harmonic mean of 8.98. Their band comes within 0.02 eV of that edge at the zone-boundary point k = (0.5, 0, 0), where the gap counts as direct. Their density-of-states mass, with all bands and valleys, is 8.49 mₑ. At the edge's own wavevector, the next band lies 0.17 eV lower. Among the states within 0.1 eV of the edge, that vertical distance falls to about 0.10 eV.", "The remaining notes are on the crystal's structure and ground state.", "Its volume ends 8% smaller than in the measured structure from which it began. The calculation leaves out thermal and zero-point expansion."], "on_the_method": {"known_error": "We have no test on crystals of molecules or on bands as narrow as its electrons' and holes', whose masses depend strongly on the functional, and whose real carriers often hop as small polarons."}}, "run_times": {"this_property": ["r²SCAN+rVV10 single point with band energies, 6 runs (74 atoms, 18 k-points): from 24 s (bands at 1 k-point) to 2.4 min (bands at 320 k-points) on 16 vCPUs, summing to 7.0 min.", "BoltzTraP2, band interpolation and Boltzmann transport (74 atoms, 4 bands, 398 irreducible k-points): 5 s on 4 vCPUs (AMD EPYC).", "Together these used 1.9 vCPU-hours."]}}